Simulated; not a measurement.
{"formula": "Bi6ZnO7(PO4)2", "space_group": "C2", "property": "point defect", "of": {"defect": "interstitial Bi"}, "method": {"name": "DD-RSH-CAM supercell at one k-point, with the atoms held where r²SCAN left them after a search in PBEsol, and corrected for its size", "program": "VASP 6.6.1, with our DFT code for the band gap and the permittivities, and pydefect 0.10.1 for the correction"}, "notes": ["Charges from +3 to +1 were calculated, in a supercell of 144 atoms whose images lie 11.2 Å apart. There, at one mean-value k-point, away from Γ, VASP relaxed twelve defect structures with PBEsol, and then, with r²SCAN, the best at each charge that the defect held. A relaxation stops, often at its first step in the second functional, once it is predicted to gain under 4 meV more in the first or 8 meV in the second, and that gain is counted. One that runs out of steps may have up to 50 meV left. The size correction (after Kumagai and Oba) uses a static permittivity of 20 to 38 by axis.", "The search stops at a charge of +3, though the defect has more electrons to lose. So a level may be missing where the Fermi level is low.", "Each charge's spin was chosen at a k-point that splits degenerate levels, and in PBEsol unless another came close there, so a higher one may be the true one. Only its likeliest places were calculated, so a lower one may have been missed. Only the nearest neighbours are listed, so longer bonds may be left out.", "In our tests on nine oxides of Zn, Cd or main-group metals, DD-RSH-CAM's gap was always wider than the measured one, by 0.7 eV on average. So this gap may be too wide, and levels may lie nearer one edge or both than is given.", "The remaining notes are on the crystal's structure and ground state.", "With spin–orbit coupling a gap in r²SCAN is usually too narrow, so it needn't be nearer the real one than the gap without."], "caution": "Some of these results are doubtful; see the notes after them.", "values": {"host_band_gap_eV": 4.98, "stable_charges": [3, 2, 1, 0], "further_charges_may_be_stable": true, "transition_levels": [{"charges": "+3/+2", "above_valence_band_eV": 3.04, "below_conduction_band_eV": 1.94}, {"charges": "+2/+1", "above_valence_band_eV": 3.66, "below_conduction_band_eV": 1.32}, {"charges": "+1/0", "above_valence_band_eV": null, "below_conduction_band_eV": null}]}, "structure": {"cell": {"a": 15.232, "b": 5.456, "c": 17.123, "beta": 104.6}, "sites": [["Bi", "4c", 0.0219, 0, 0.4039], ["Bi", "4c", 0.0278, 0.543, 0.7444], ["Bi", "4c", 0.0709, 1.0072, 0.924], ["Bi", "4c", 0.0958, 0.5032, 0.0881], ["Bi", "4c", 0.1429, 0.0201, 0.244], ["Bi", "4c", 0.2083, 0.4855, 0.3904], ["Zn", "4c", 0.1893, 0.9761, 0.77], ["P", "4c", 0.1389, 0.4371, 0.5754], ["P", "4c", 0.2163, 0.4667, 0.8979], ["O", "2a", 0, 0.26, 0], ["O", "2a", 0, 0.7502, 0], ["O", "4c", 0.0229, 0.7373, 0.1612], ["O", "4c", 0.0327, 0.2333, 0.1595], ["O", "4c", 0.0516, 0.3837, 0.6044], ["O", "4c", 0.0688, 0.911, 0.7099], ["O", "4c", 0.0924, 0.7201, 0.3375], ["O", "4c", 0.0944, 0.2102, 0.3365], ["O", "4c", 0.1409, 0.2719, 0.5026], ["O", "4c", 0.1438, 0.7087, 0.5553], ["O", "4c", 0.1754, 0.6945, 0.8462], ["O", "4c", 0.176, 0.4502, 0.9706], ["O", "4c", 0.1808, 0.2386, 0.8438], ["O", "4c", 0.1795, -0.0239, 0.0835], ["O", "4c", 0.2063, 0.4034, 0.2646], ["O", "4c", 0.2222, 0.3598, 0.6449]], "relaxed_in": "r²SCAN", "starting_structure": "a calculated one from the Materials Project"}, "ground_state": {"method": "r²SCAN", "program": "our DFT code", "energy_above_hull_meV_per_atom": 0, "magnetic_order": "none"}, "notes_on_the_results": {"notes": ["VASP then ran DD-RSH-CAM on three of the defect's structures and on the perfect cell, with the atoms held. Those are the states that were stable in r²SCAN or might become so, and the hybrid hasn't tested any other charge. The valence-band top is the perfect cell's highest level, moved by r²SCAN's step from its k-point to the true top, and the gap of 5.0 eV is DD-RSH-CAM's by our DFT code. These values leave out spin–orbit coupling, which narrows the ground state's gap by 0.39 eV. DD-RSH-CAM's share of exact exchange falls from 100% at short range to 22% at long range, which is the inverse of the crystal's electronic permittivity, and is half way between at 0.4 Å.", "As the Fermi level rises through the gap, the defect's charge goes from +3 to +2, then +1, then 0. (+3/+2) lies 3.04 eV above the valence-band top and 1.94 eV below the conduction-band bottom. (+2/+1) lies 3.66 eV above the valence-band top and 1.32 eV below the conduction-band bottom. (+1/0) isn't settled: at a charge of 0, its electron might trap itself in so polar a crystal, and no distortion that would trap it was calculated. It isn't known whether the defect can turn negative.", "Counting from the valence-band top, the study from r²SCAN's energies, in HSE06's gap of 4.1 eV, has (+3/+2) at 2.34 eV; (+2/+1) at 3.07 eV; (+1/0) not settled. That puts (+3/+2) 1.72 eV and (+2/+1) 0.98 eV below HSE06's conduction-band bottom.", "At a charge of +3, it has 6 O at 2.23 to 2.70 Å, and 4 O atoms have moved 0.8 to 1.0 Å off their sites. At a charge of +2, with one unpaired electron and 61% of the atoms' spin on two Bi, it has 5 O at 2.19 to 2.60 Å, and one Bi atom has moved 1.4 Å away from it. At a charge of +1, it has 4 O at 2.30 to 2.45 Å, and one Bi atom has moved 0.8 Å away from it.", "At a charge of +3, DD-RSH-CAM leaves a force of 0.8 eV/Å, net of any in the perfect cell, on an atom, so that state might gain up to some tenths of an eV by relaxing.", "The remaining notes are on the crystal's structure and ground state.", "The ground state's band edges weren't searched for again with spin–orbit coupling, so its gap with that may be too wide.", "Without spin–orbit coupling, a wide gap in r²SCAN of an oxide of Bi is typically within about 10% of the measured edge of absorption."], "on_the_method": {"known_error": "This sort of defect wasn't checked systematically, but donors' levels deeper than 0.1 eV were 0.4 eV from measured ones on average, and anion vacancies' 0.2 eV."}}, "run_times": {"this_property": ["Our DFT code, r²SCAN DFPT permittivity and Born charges with their ground state (48 atoms, 25 k-points, further k-points of its own for the field's response): 69 s on 16 vCPUs (AMD EPYC).", "Our DFT code, RPA@r²SCAN dielectric matrix at one q-point with its ground state (48 atoms, 3 k-points, 2,872 empty bands, 100 eV screening cutoff): 7.0 min on 16 vCPUs (AMD EPYC).", "Our DFT code, DD-RSH-CAM single point (48 atoms, 12 k-points): 5.2 min on 32 vCPUs (AMD EPYC).", "Our DFT code, DD-RSH-CAM's screened stand-in single point with band energies (48 atoms, 12 k-points, bands at 5 k-points): 8.7 min on 32 vCPUs (AMD EPYC).", "Our DFT code, r²SCAN single point, 2 runs (48 atoms): 20 s (25 k-points) and 49 s (80 k-points) on 16 vCPUs (AMD EPYC).", "Our DFT code, HSE06 single point with band energies (48 atoms, 12 k-points, bands at 5 k-points): 7.1 min on 32 vCPUs (AMD EPYC).", "Our DFT code, r²SCAN single point with band energies (48 atoms, 36 k-points, bands at 4 k-points): 28 s on 16 vCPUs (AMD EPYC).", "Our DFT code, r²SCAN DFPT Γ-point phonons, permittivity and Born charges with their ground state (48 atoms, 25 k-points, further k-points of its own for the field's response): 9.5 min on 16 vCPUs (AMD EPYC).", "pydefect, finite-size charge corrections, 18 runs: 3 to 4 s each on 4 vCPUs (AMD EPYC), summing to 61 s.", "Its runs, timed or not, include those on the perfect crystal, and the semilocal search for the defect's structures."]}}